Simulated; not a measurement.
{"step": "Ni(CH2CHCH2)2* → Ni(CH2CHCH2)* + CH2CHCH2*", "covered_by": "I*, 5 in the cell, or 4.8 a nm²", "face": "δ-Ni₂Si(100)", "about": "Part of a network of reactions for the thermal atomic layer deposition of Ni2Si on itself. The slab was cut from the crystal at rev-vdW-DF2's lattice (a = 5.016, b = 3.715, c = 7.040 Å), and is 6.9 Å thick, with its lowest 44% of atoms held and Ni outermost. In rev-vdW-DF2 it had the lowest surface energy, by only 1 to 3%, of 57 endings of 9 low-index faces that aren't polar, each in its smallest cell, at chemical potentials midway between those of the film's equilibria with its two neighbouring solids. In rev-vdW-DF2's tests of this slab with Cl, CO and an adatom, a finer k-mesh than the energies' moved an energy of adsorption by up to 0.007 eV (0.5%), a wider cell (where the site was the same) by 0.009 eV (0.7%), and more held layers by 0.07 eV (5.0%), where the percentages are of those energies' mean size. The film is taken to be this form of the crystal, though it may grow in another, or be amorphous.", "method": "Plane-wave PAW DFT in our DFT code. rev-vdW-DF2 made the structures and vibrations, from starts that learned potentials proposed, and r²SCAN+rVV10, optB88-vdW and RPBE are single points on those structures. optB88-vdW is close kin to rev-vdW-DF2, so their agreement shows little. RPBE has no dispersion, so it binds large fragments too weakly, to the slab and to each other. A star marks what is adsorbed. Energies are electronic, with no zero-point energy unless they say so. PET-MAD ran with D3 dispersion. The slab is Ni48Si24, with its lowest 32 atoms held, in a cell of 1.05 nm² by 25 Å, with a dipole correction. Its k-mesh is 2×2 shifted for structures and 3×3 for energies, which are extrapolated from a Gaussian smearing of 0.2 eV. Each energy had a search for lower electronic states. rev-vdW-DF2's also tested for a magnet, and the other methods have spin only where it found one. In a bond or a structure the slab's atoms are marked (s) and the layer's (l), and z is from the slab's highest atom under the layer alone. Atoms count as bonded within 1.22 times the sum of their covalent radii plus 0.1 Å, and hollows of different stacking aren't told apart. Wavenumbers are with the slab held still, so by the reduced mass the stretch of a bond to one of its atoms is too low, by up to about half where that atom is much the lighter. The layer is held still too, so the stretch of a heavy atom's bond to one of its light atoms can be several times too low. The layer's copies are spectators, and whatever the equation names is added to them. Every structure has that same count, which stay whole on the slab but are arranged anew, and its energy is taken against the layer alone, as its own search arranged it, which needn't be the lowest way. What is added can squeeze the spectators into the rest of a small cell, which can cost more than on a wide face at this coverage. Only a metal atom that is added, bare or in a complex, may bond to spectators, and not if one of its ligands is their like. Any other bond to one counts as another species, and so as another step. Whether such a layer would form, or last at a process's temperature, isn't tested here. Each reactant and product is at its lowest found, in a cell of its own with the whole layer. But Ni(CH2CHCH2)2* was sought by landing the free molecule, so a lower form may lie behind a barrier. A path may pass through such a form, and the values still count from the given one.", "the_layer_alone_in_rev-vdW-DF2": {"copies_by_their_bonds": {"I to 2 Ni": 3, "I to 1 Ni and 1 Si": 2}}, "search": "The learned potential PET-MAD began 32 scans, tried tops in 64 further arrangements of the spectators, and refined the lowest. A further search put DFT's top on the clean face among the spectators. DFT tried only the lowest few paths, and a lower one may exist. Moves between sites, of the spectators too, are taken to be faster than the step.", "known_errors": ["Against 15 barriers of small molecules on Ru, Rh, Ir and NiAl, derived from measurements (three are those of functionals that match molecular beams, one of them RPBE), the mean absolute error was 0.41 eV (46% of the mean size) in rev-vdW-DF2, 0.50 (55%) in r²SCAN+rVV10, 0.35 (39%) in optB88-vdW and 0.16 (18%) in RPBE. On average rev-vdW-DF2 put the 7 from the gas 0.56 eV (77%) too low, the 5 splittings on the surface 0.29 eV (31%) too low and the 3 recombinations 0.28 eV (22%) too high. In rev-vdW-DF2, 29 differences between them of over 0.2 eV (0.87 on average) were 58% off, and 86% had the right sign. So rev-vdW-DF2 missed our pass mark (0.2 eV and 25%, with differences under 50% off and 85% right in sign). RPBE met it. Trends between faces are barely tested. No measured case had a halogen, a precursor or a large ligand, or was on Mo or a silicide.", "In all 26 whole reactions that were checked against tabulated enthalpies (of metal halides, carbonyls and RuO₄), all four methods put the way from the gaseous precursor to the film too far uphill, by a mean 1.6 to 1.9 eV a molecule (47% to 57% of the mean size). Their spread doesn't show this error, and how it's shared among the steps is unknown.", "That check is of clean faces. Among spectators only two values were checked, water's binding among O on Ru and CO's barrier to burning among O on Rh (with 0.44 of a layer, against the measured 0.5), and the mean absolute error was 0.18 eV (20% of the mean size) in rev-vdW-DF2, 0.33 (37%) in r²SCAN+rVV10, 0.18 (21%) in optB88-vdW and 0.27 (30%) in RPBE. These are too few for a pass.", "A lower arrangement may exist. A fragment that is no step's reactant has seldom had such a start.", "Of 161 random states and tops on covered faces, a search twice as long from another seed found one lower by over 0.1 eV for 29 (18%), by 1.12 eV at most, and only a higher one for 25. It found one for 1 of the 2 that had none.", "In 14 random cases with no spin in the narrower cells, VASP's r²SCAN+rVV10 gave the saddles' heights over their two ends within 0.008 eV of this program's on average (1.0% of their mean size), and 0.04 eV at worst."], "outcome": "The top is a saddle that was converged on DFT's forces, with a negative curvature along its mode. DFT relaxations from its two sides gave the structures before and after it. Those could stop at 0.05 eV/Å, so either may be a shelf and no true minimum.", "top_above_the_reactants_eV": {"covered": {"rev-vdW-DF2": 0.37, "r²SCAN+rVV10": 0.23, "optB88-vdW": 0.55, "RPBE": 0.78, "range": "0.55 eV, 114% of their mean size (0.32 eV without RPBE)"}, "clean": {"rev-vdW-DF2": 0.34, "r²SCAN+rVV10": 0.33, "optB88-vdW": 0.35, "RPBE": 0.32}}, "top_above_the_free_molecule_eV": {"covered": {"rev-vdW-DF2": -0.76, "r²SCAN+rVV10": -0.96, "optB88-vdW": -0.66, "RPBE": 2.01, "range": "2.97 eV, 271% of their mean size (0.30 eV without RPBE)", "signs": "differ, but only by RPBE's"}, "clean": {"rev-vdW-DF2": -2.71, "r²SCAN+rVV10": -3.03, "optB88-vdW": -2.57, "RPBE": -1.05}}, "rise_of_the_top_from_the_clean_face_eV": {"rev-vdW-DF2": 1.95, "r²SCAN+rVV10": 2.07, "optB88-vdW": 1.92, "RPBE": 3.05, "range": "1.13 eV, 50% of their mean size (0.15 eV without RPBE)", "signs": "agree"}, "entrance": "PET-MAD pressed the molecule through the layer onto the slab and lifted it off in several ways, and DFT relaxed only the highest point of the lowest one or two, with the height of its centre held and springs that keep its bonds from stretching far, which can raise it. A point whose layer then moved by over 0.8 Å is passed over, so the easiest way in may be lower. It lay 4.1 Å from the slab, and at -0.32 eV against the free molecule in rev-vdW-DF2. So no clear barrier over the gas was seen, but the potential may hide one further in. The layer moved by up to 0.3 Å in that relaxation, so a point further in may lie higher.", "rates": {"about": "By transition-state theory, at kT/h over the highest in free energy of the top and the two sides, with no tunnelling, diffusion or count of equivalent paths. Where two fragments meet, a constant is per site, and is to be multiplied by both coverages. The adsorbate's atoms vibrate harmonically on a rigid slab, with imaginary modes and those under 50 cm⁻¹ raised to that, which understates the entropy of what is loosely bound. They leave out the layer's own vibrations and the entropy of its arrangements. The products apart have no energy here, so no rise to them is counted.", "°C": [200, 300, 400], "forward": {"rev-vdW-DF2_zero_point_change_to_the_top_eV": -0.05, "rev-vdW-DF2_prefactor_over_the_top_at_300_°C_per_s": "6.1e+11", "log10_rate_constant_per_s": {"rev-vdW-DF2": [8.4, 9.0, 9.4], "r²SCAN+rVV10": [9.9, 10.2, 10.4], "optB88-vdW": [6.5, 7.4, 8.1], "RPBE": [4.1, 5.4, 6.4], "range": [5.8, 4.8, 4.0], "range_without_RPBE": [3.4, 2.8, 2.3]}}, "from_the_gas": {"about": "Of an ideal gas that is trapped at every collision, and then either leaves or takes this step, on 15 sites a nm². It assumes a free way to where the path begins, which may be a ready hole in the layer, so the real chance may be orders of magnitude lower.", "collisions_per_site_and_s_at_10_Pa": [6800.0, 6200.0, 5700.0], "log10_chance_per_collision_if_the_way_in_is_free": {"rev-vdW-DF2": [0.0, -0.4, -1.1], "r²SCAN+rVV10": [0.0, 0.0, -0.1], "optB88-vdW": [-0.3, -1.2, -1.9], "RPBE": [-28.4, -24.5, -21.8], "range": [28.4, 24.5, 21.7], "range_without_RPBE": [0.3, 1.2, 1.8]}}}, "in_rev-vdW-DF2": {"apart": {"Ni(CH2CHCH2)2*": "Ni to 2 Ni and 1 Si; C to 1 Ni (×3); Ni to a spectator's I"}, "along_the_path": {"before": {"eV_against_the_top_on_the_structures_mesh": -0.04, "parting_Ni1–C7_Å": 2.12, "bonded": "Ni to 2 Ni and 2 Si; C to 2 Ni; C to 1 Ni (×3); H to 1 Ni"}, "top": {"eV_against_the_top_on_the_structures_mesh": 0.0, "parting_Ni1–C7_Å": 2.49, "bonded": "Ni to 2 Ni and 2 Si; C to 2 Ni; C to 1 Ni (×3); H to 1 Ni"}, "after": {"eV_against_the_top_on_the_structures_mesh": -0.2, "parting_Ni1–C7_Å": 3.5, "bonded": "Ni to 3 Ni and 2 Si; C to 2 Ni; C to 1 Ni (×3); Ni to a spectator's I"}}, "at_the_top": {"bonds_to_the_slab_Å": {"Ni1–Si(s)": [2.3, 2.37], "Ni1–Ni(s)": [2.54, 2.76], "C2–Ni(s)": [2.15, 2.23], "C5–Ni(s)": [2.07], "C7–Ni(s)": [2.1], "H9–Ni(s)": [1.79], "C10–Ni(s)": [2.0]}, "own_bonds_Å": {"C2–C5": 1.43, "C5–C7": 1.44, "C10–C13": 1.43, "Ni1–C15": 2.08, "C13–C15": 1.39}, "bader_charge_e": -0.3, "bader_charges_e": {"Ni1": 0.17, "C2": -0.24, "C5": -0.09, "C7": -0.23, "C10": -0.15, "C13": -0.08, "C15": -0.15}, "work_function_eV": {"the_layer_alone": 5.03, "with_it": 4.81}, "wavenumbers_cm-1": "73i 124 149 155 175 185 207 238 240 257 292 335 350 407 442 472 480 628 685 705 723 861 872 934 937 947 954 964 980 1020 1067 1189 1199 1217 1246 1334 1358 1383 1406 1414 1493 2547 2882 3009 3025 3029 3039 3062 3076 3095 3120", "to_the_nearest_spectators_Å": ["H9–I(l) 2.52", "H12–I(l) 2.73", "H14–I(l) 2.86"], "structure_Å": "Ni1 0.00 0.00 0.59; C2 1.76 3.83 1.45; H3 2.86 3.87 1.29; H4 1.34 4.71 1.94; C5 1.25 2.58 1.94; H6 0.52 2.66 2.75; C7 1.80 1.27 1.74; H8 1.65 0.58 2.56; H9 2.91 1.39 1.53; C10 -3.03 -0.04 1.58; H11 -3.12 1.04 1.67; H12 -3.93 -0.56 1.91; C13 -1.81 -0.63 2.03; H14 -1.78 -1.72 2.09; C15 -0.72 0.07 2.54; H16 -0.84 1.12 2.79; H17 0.01 -0.50 3.12; Ni(s) -0.79 -0.93 -1.89; Ni(s) 0.97 0.97 -1.54; Si(s) 1.39 -1.27 -0.84; Si(s) -1.21 1.32 -0.85; Ni(s) 2.03 4.69 -0.58; Ni(s) 0.36 2.91 0.10; Ni(s) 2.72 0.37 0.07; Ni(s) -2.74 -0.37 -0.37; I(l) 5.04 2.65 2.04; I(l) -6.48 -1.48 1.60; I(l) -3.66 -3.86 1.80"}}, "notes": ["Ni(CH2CHCH2)2* is bound differently on the clean face (Ni to 3 Ni and 2 Si; C to 1 Ni (×4); C to 2 Ni; H to 1 Ni), so the two faces' values are of unlike states.", "The two faces' tops are bound in unlike ways, so their difference includes a change of path.", "In RPBE the reactant lies above the free molecule at this structure, so barriers and rates from that state mean little there."], "run_times": ["a search for a fragment's layers with the learned potential PET-MAD (82 atoms): 1,012 s on 16 vCPUs (AMD EPYC).", "anneals by molecular dynamics, and relaxations with a learned potential, and not DFT (77 atoms): 121 s on one shared H100.", "relaxations with a learned potential, and not DFT (77 atoms): 2 s on one shared H100.", "rev-vdW-DF2 relaxation of a slab in our DFT code, 5 runs (77 atoms): 70 to 152 s each on 16 vCPUs (AMD EPYC, Intel Xeon).", "rev-vdW-DF2 single point on a slab in our DFT code, with a search for lower electronic states, 4 runs (77 to 94 atoms): 33 to 681 s each on 16 vCPUs (AMD EPYC, Intel Xeon).", "a search for a fragment's poses with the learned potential PET-MAD (89 atoms): 1,311 s on 16 vCPUs (AMD EPYC).", "a search for a step's saddles with the learned potential PET-MAD, 3 runs (89 to 94 atoms): 1,190 to 1,698 s each on 16 vCPUs (Intel Xeon).", "a search for a fragment's poses among spectators with the learned potential PET-MAD (94 atoms): 1,423 s on 16 vCPUs (Intel Xeon).", "rev-vdW-DF2 search for a saddle and its ends in our DFT code, with the learned potential PET-MAD choosing the steps, 2 runs (94 atoms): 765 to 1,505 s each on 16 vCPUs (Intel Xeon).", "r²SCAN+rVV10 single point on a slab in our DFT code, with a search for lower electronic states, 2 runs (77 to 94 atoms): 240 to 502 s each on 16 vCPUs (Intel Xeon).", "optB88-vdW single point on a slab in our DFT code, with a search for lower electronic states, 2 runs (77 to 94 atoms): 53 to 117 s each on 16 vCPUs (Intel Xeon).", "RPBE single point on a slab in our DFT code, with a search for lower electronic states, 2 runs (77 to 94 atoms): 91 to 92 s each on 16 vCPUs (Intel Xeon).", "rev-vdW-DF2 force constants of an adsorbate by finite differences in our DFT code, 3 runs (94 atoms): 695 to 1,241 s each on 16 vCPUs (Intel Xeon)."]}